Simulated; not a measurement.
{"formula": "Gd3Co4Ge13", "space_group": "Pm-3n", "property": "relaxed structure and formation energy", "method": {"name": "r²SCAN", "program": "dft", "known_error": "On alloys and other crystals with few anions or none in our tests, it missed measured formation enthalpies by 0.05 eV per atom and volumes by 1.5% on average. Its competing phases and elements may have used any of our builds. Put on one zero, their energies agreed within 0.13 meV per atom in nine of ten, but about one magnetic run in fifty ended in another state."}, "notes": ["A learned potential took the relaxation's first steps, and DFT finished it. No distortion of lower symmetry was looked for, except any that an order of spins or orbitals brings, so the crystal may be unstable against one.", "The hull is built from a list of measured and predicted phases of these elements, in the same method. Most of those were relaxed by a learned potential and then loosely by DFT, which in a few left the potential's cell as it was.", "In our tests the cohesive energies of 22 transition metals missed by 0.4 eV per atom on average, and a compound carries its elements' errors in proportion.", "The states at the Fermi level are averaged over about 0.1 eV.", "A label such as Ge1 counts that element's sites, in the structure's order.", "Our list of phases has no other structure of this formula, so none was compared.", "r²SCAN puts the magnetic metals Cr, Fe and Co too low in energy beside many of their compounds, so one that has been made can seem unstable, most of all where that element is among its competing phases. In our tests, the formation energies of CoSb, Co₂P, Zr₂Co, HfCo₂, FeGe, FeSi and Cr₃Si lay about 0.1 to 0.2 eV per atom above measured ones, but those of Pt's alloys with Cr or Fe (CrPt₃, FePt, FePt₃ and Fe₃Pt) lay about as far below.", "r²SCAN can choose the wrong magnetic order in a metal."], "caution": "Some of these results are doubtful; see the notes after them.", "values": {"formation_energy_eV_per_atom": -0.304, "energy_above_hull_meV_per_atom": 74, "cohesive_energy_eV_per_atom": 4.37, "band_gap_eV": 0.0, "states_at_fermi_level_per_eV_per_atom": 0.29, "unenhanced_sommerfeld_coefficient_mJ_per_K2_per_mol_of_atoms": 0.69, "density_g_per_cm3": 8.18, "volume_Å3_per_atom": 16.77, "magnetic_order": "antiferromagnetic", "kind_of_order_is_decided_in_this_method": false, "net_moment_μB_per_formula_unit": 0.0, "dimensions_of_bonding": 3, "is_polar": false, "nearest_neighbours_Å": {"Co–Ge": 2.39, "Ge–Ge": 2.68, "Gd–Ge": 3.07}, "neighbours": {"Gd": "12 Ge (4 at 3.07 and 8 at 3.10 Å) and 4 Co at 3.10 Å", "Co": "6 Ge at 2.39 Å and 3 Gd at 3.10 Å", "Ge1": "12 Ge at 2.97 Å [icosahedron]", "Ge2": "2 Co at 2.39 Å (133° apart), 4 Ge (1 at 2.68, 1 at 2.97 and 2 at 2.98 Å) and 3 Gd (1 at 3.07 and 2 at 3.10 Å)"}, "lowest_mixture_of_other_formulas": [{"formula": "Gd2Co3Ge5", "space_group": "Ibam", "share_of_atoms": 0.5, "formation_energy_eV_per_atom": -0.514, "structure_is_by_analogy": true}, {"formula": "GdCoGe3", "space_group": "Cmmm", "share_of_atoms": 0.25, "formation_energy_eV_per_atom": -0.485, "structure_is_by_analogy": true}, {"formula": "Ge", "share_of_atoms": 0.25}], "energy_above_that_mixture_meV_per_atom": 74}, "structure": {"cell": {"a": 8.754}, "sites": [["Gd", "6c", 0.25, 0, 0.5], ["Co", "8e", 0.25, 0.25, 0.25], ["Ge", "2a", 0, 0, 0], ["Ge", "24k", 0, 0.1532, 0.3021]], "relaxed_in": "r²SCAN", "before_relaxation": {"source": "a calculated one from the Materials Project", "space_group": "Pm-3n", "cell": {"a": 8.781}, "sites": [["Gd", "6c", 0.25, 0, 0.5], ["Co", "8e", 0.25, 0.25, 0.25], ["Ge", "2a", 0, 0, 0], ["Ge", "24k", 0, 0.1529, 0.3057]]}}, "notes_on_the_results": {"notes": ["The formation energy is relative to ferromagnetic hcp Gd, ferromagnetic fcc Co (lower in r²SCAN than its usual form) and diamond Ge.", "The relaxed crystal is itself among the listed phases, one from the Materials Project, and the Materials Project or the COD lists a sample in its space group.", "The magnetic order is undecided, since the lowest states are too close to rank with confidence."]}, "run_times": {"relaxation_and_ground_state": ["The learned potential PET-OMat, first guess at the structure, which DFT may not use (40 atoms): 14 s on 4 vCPUs (AMD EPYC).", "r²SCAN single point, 11 runs (spin-polarised): from 24 s (40 atoms, 3×3×3 k-mesh) to 2.7 min (40 atoms, 5×5×5 k-mesh, light settings) on 16 vCPUs, summing to 14 min.", "r²SCAN relaxation, 5 runs (40 atoms, spin-polarised): from 56 s (54 k-points, 5 steps) to 2.7 min (128 k-points, 3 steps) on 16 vCPUs (Intel Xeon), summing to 9.5 min.", "r²SCAN single point with band energies (40 atoms, 128 k-points, bands at 69 k-points, spin-polarised): 7.2 min on 16 vCPUs (Intel Xeon).", "Together these used 8.3 vCPU-hours."]}}